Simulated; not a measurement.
{"formula": "Y6MgZn", "space_group": "I4/mmm", "property": "electric field gradients and quadrupole couplings", "method": {"name": "r²SCAN", "program": "dft", "known_error": "These runs use the DFT code's usual PAW data, as the ground state did."}, "notes": ["The gradients are for atoms at rest. Vzz is the tensor's principal value of largest size. A coupling is the size of eQVzz/h, for the isotope's tabulated quadrupole moment Q (Stone, IAEA, INDC(NDS)-0833, 2021). A site's number counts its element's sites in the structure's order.", "The gradients are those of the magnetic state, whose order, uneven filling of the orbitals or slight distortion can give a site a gradient or an asymmetry that the structure's symmetry forbids. Where it makes a site's atoms differ, the largest is given. An NQR line leaves out the hyperfine field of that order, which would split it.", "The remaining notes are on the crystal's structure and ground state.", "r²SCAN can give a metal moments that are too large, or that the real one lacks, and can choose the wrong order."], "caution": "Some of these results are doubtful; see the notes after them.", "structure": {"cell": {"a": 5.216, "c": 17.226}, "sites": [["Y", "4e", 0, 0, 0.2489], ["Y", "8g", 0, 0.5, 0.1084], ["Mg", "2a", 0, 0, 0], ["Zn", "2b", 0, 0, 0.5]], "relaxed_in": "r²SCAN", "starting_structure": "a calculated one from the Alexandria database"}, "values": {"sites": {"Y1": {"Vzz_1e21_V_per_m2": 1.08, "asymmetry": 0.0}, "Y2": {"Vzz_1e21_V_per_m2": 1.97, "asymmetry": 0.55}, "Mg": {"Vzz_1e21_V_per_m2": -0.6, "asymmetry": 0.0, "isotope": "25Mg", "quadrupole_coupling_size_MHz": 2.9, "highest_NQR_line_MHz": 0.869}, "Zn": {"Vzz_1e21_V_per_m2": -0.25, "asymmetry": 0.0, "Vzz_axis": "along c", "isotope": "67Zn", "quadrupole_coupling_size_MHz": 0.726, "highest_NQR_line_MHz": 0.218}}}, "ground_state": {"method": "r²SCAN", "program": "dft", "energy_above_hull_meV_per_atom": 55, "magnetic_order": "antiferromagnetic"}, "notes_on_the_results": {"notes": ["At Y1, Y2 and Mg, a coarser mesh of k-points may change the gradient by up to a quarter, or by 0.04 × 10²¹ V/m² where it is small."]}, "run_times": {"this_property": ["r²SCAN single point with electric field gradients (8 atoms, 1,728 k-points, spin-polarised): 11 min on 4 vCPUs (Intel Xeon).", "r²SCAN single point with electric field gradients on a coarser k-mesh as a check (8 atoms, 800 k-points, spin-polarised): 4.7 min on 4 vCPUs (Intel Xeon).", "Together these used 61 vCPU-minutes."]}}